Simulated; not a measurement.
{"formula": "CaPt3P", "space_group": "P4/nmm", "property": "electric field gradients and quadrupole couplings", "method": {"name": "r²SCAN", "program": "our DFT code", "known_error": "In our tests on 74 crystals, 83 quadrupole couplings of various elements lay typically 10% from the measured ones, and within 25% four times in five, though small ones can be far off."}, "notes": ["The gradients are for atoms at rest. Vzz is the tensor's principal value of largest size. A coupling is the size of eQVzz/h, for the isotope's tabulated quadrupole moment Q (Stone, IAEA, INDC(NDS)-0833, 2021). A site's number counts its element's sites in the structure's order.", "Spin–orbit coupling is left out, which can move the gradients at and beside Pt. In our tests it moved some heavy elements' by next to nothing, and Bi's in Bi₂Se₃ by over half."], "caution": "Some of these results are doubtful; see the notes after them.", "values": {"sites": {"Ca": {"Vzz_1e21_V_per_m2": 1.24, "asymmetry": 0.0, "Vzz_axis": "along c", "isotope": "43Ca", "quadrupole_coupling_size_MHz": 1.22, "highest_NQR_line_MHz": 0.262}, "Pt1": {"Vzz_1e21_V_per_m2": null}, "Pt2": {"Vzz_1e21_V_per_m2": null}, "P": {"Vzz_1e21_V_per_m2": -1.8, "asymmetry": 0.0}}}, "structure": {"origin_choice": 2, "cell": {"a": 5.692, "c": 5.431}, "sites": [["Ca", "2a", 0.75, 0.25, 0], ["Pt", "2c", 0.25, 0.25, 0.1369], ["Pt", "4e", 0, 0, 0.5], ["P", "2c", 0.25, 0.25, 0.7318]], "relaxed_in": "r²SCAN", "starting_structure": "a calculated one from the Materials Cloud three-dimensional crystals database, as copied in the data set Massive Atomic Diversity"}, "ground_state": {"method": "r²SCAN", "program": "our DFT code", "energy_above_hull_meV_per_atom": 0, "magnetic_order": "none"}, "notes_on_the_results": {"notes": ["In 10²¹ V/m², Vzz comes out as −18.8 (asymmetry 0.00) at Pt1 and +11.0 (asymmetry 0.47) at Pt2. That isn't given as a value, since it's what is left of large parts that cancel, on which our codes have disagreed.", "At P, a coarser mesh of k-points may change the gradient by up to a quarter, or by 0.04 × 10²¹ V/m² where it is small.", "The remaining notes are on the crystal's structure and ground state.", "An estimate puts this formula's other structure higher. It rests on a stored DFT result in VASP's r²SCAN, shifted by a fit to the scale of our DFT code's r²SCAN. Only the shift depends on a structure that a learned potential relaxed."]}, "run_times": {"this_property": ["Our DFT code, r²SCAN single point with electric field gradients (10 atoms, 2,200 k-points): 12 s on 16 vCPUs (AMD EPYC).", "Our DFT code, r²SCAN single point with electric field gradients (10 atoms, 1,024 k-points): 17 s on 4 vCPUs (AMD EPYC).", "Together these used 4.3 vCPU-minutes."]}}